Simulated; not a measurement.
{"property": "binding of a point defect to a dislocation", "host": "SiC", "host_structure": "zinc-blende", "dislocation": "30° Shockley partial", "burgers_vector": "1/6⟨112⟩, 1.78 Å long", "line": "⟨110⟩", "glide_plane": "{111}", "core": "C core", "form": "glide set, with its core atoms paired along the line", "defect": "interstitial He", "series": ["Interstitials at the 30° Shockley partial (C core) in 3C-SiC, by defect", "Interstitial He at the dislocations of 3C-SiC, by dislocation"], "definition": "The defect's energy in the perfect crystal less that at its best place found at the core, each over the same cell without it, so that a positive value means attraction. The defect is defined by the atoms added and removed, and may take any shape. The main value has the Fermi level at the middle of each method's own gap, and on each side the charge that HSE06 makes stable there, among those found. The cores' own bands keep their filling.", "cell": "A periodic cell of 576 atoms, 12.3 Å long along the line, has two straight dislocations of opposite sign, joined by a ribbon of intrinsic stacking fault. Each lies 15 Å from the nearest other, and the cell was strained to cancel its mean stress, except along the line. The two cores are chemically unlike. One dislocation takes the defect.", "method": "Plane-wave PAW DFT in our DFT code, at 0 K, with no vibrations or spin–orbit coupling. Every run has a cutoff of 330 eV (the middle of its fade, and below the program's default for many elements) and Gaussian smearing of 0.01 eV. r²SCAN relaxed the structures, at its own lattice. The values in HSE06 and a dielectric-dependent r²SCAN hybrid (15.3% exact exchange, which is 1/ε∞ in r²SCAN) are single points on those. Each supercell's energy follows our DFT code's search for lower electronic states, magnetic ones included. The reference is a perfect supercell of 576 atoms with the same length along the line. Forces are under 0.02 eV/Å, at the k-point (¼, ¼, ¼). Charged cells have Kumagai and Oba's correction, with r²SCAN's static permittivity (a mean of 9.8), and the two cells are aligned by the potential at the atoms farthest from the cores. A charge counts only where our own test finds its carriers bound to the defect, and not spread through the cell or along a core. A carrier that only a hybrid's own relaxation would trap is missed.", "search": "At the core the learned potential PET-MAD made 96 relaxations, from unlike hollows and other places and from random leaps. At each charge of the main search another learned potential relaxed 76 starts. DFT relaxed 10 structures: the lowest of those, and at other charges its own lowest and some with a bond opened. The perfect crystal was searched likewise, with 4 in DFT.", "known_errors": "This kind of calculation missed its small check against measurements. In Si, r²SCAN binds neutral O 44% and neutral B 90% more strongly than measured, and neutral Au 53% more weakly, though measurements average over sites. A weaker check of sites, mostly against images of nitride alloys, passed with 9 of 10: in eight cases in GaN, AlN and diamond (four from one experiment) r²SCAN puts the solute on the observed side of the core, as its size alone would, and in GaN it picks the dislocation that gathers more Al, but not the one that gathers more Mg. Binding energies in other hosts, and the charge levels, are unchecked. In 15 repeats, a cell with 1.8 times the atoms changed r²SCAN's binding by 0.025 eV (3%) on average, and by up to 0.08 eV (20%) for a charged dopant in GaAs. In 5, a longer line changed it by 0.016 eV (1%) on average. In 29 random cases, two searches from different seeds, one twice as wide and neither with exchanges of atoms, gave main values within 0.05 eV in 25. For a vacancy and an interstitial in SiC they differed by 0.6 and 0.7 eV (19 and 66%). In 6 cases the energy at some charge differed by over 0.1 eV, so the other charges and the levels are less sure. On 67 bindings in 14 semiconductors, r²SCAN in VASP differed by 0.024 eV (2%) on average, and at most by 0.18 eV (43%), for Cu in InP. That leaves out five in which VASP ended in another spin state, and those in which it gave no value. In 58 tests of r²SCAN, PBEsol and RPBE on small cells, these settings gave forces within 0.5% of those at 600 eV with the default cores.", "charge": {"at_the_core": 0, "in_the_perfect_crystal": 0}, "binding_energy_eV": {"r²SCAN": 1.86, "HSE06": 1.82, "dielectric-dependent r²SCAN hybrid": 1.86}, "agreement": "All find attraction. They span 0.04 eV, or 2% of their mean size.", "by_charge": {"+2": {"r²SCAN at the core": "changes the other dislocation's bonds, probably by passing carriers to it", "r²SCAN in the perfect crystal": "leaves holes in a band"}, "0": {"r²SCAN at the core": "4 Si + 6 C at 2.13–2.64 Å, 0.0 μB", "r²SCAN in the perfect crystal": "4 Si + 6 C at 1.94–2.20 Å, 0.0 μB", "binding_eV": {"r²SCAN": 1.86, "HSE06": 1.82}}, "−1": {"r²SCAN at the core": "4 Si + 5 C at 2.08–2.53 Å, 1.0 μB, but not stable while the clean core is neutral, so the core itself may hold these carriers", "r²SCAN in the perfect crystal": "not calculated"}, "−2": {"r²SCAN at the core": "4 Si + 6 C at 2.13–2.64 Å, 0.0 μB, but not stable while the clean core is neutral, so the core itself may hold these carriers", "r²SCAN in the perfect crystal": "leaves electrons in a band"}}, "charge_levels": {"about": "Transitions between the charges that count, in eV above the perfect crystal's valence edge, so with no shallow, hydrogen-like ones. HSE06 has only the charges that r²SCAN makes stable, or nearly so, in or near its gap, at the core or in the crystal. The core's are given only within the window in which the clean core stays neutral, as judged by the clean array's bands and by opening a bond to trap two carriers.", "r²SCAN": {"crystal's_gap": 1.72, "in_the_perfect_crystal": "none found", "window": [0.49, 1.72], "at_the_core": "none found", "binding_eV_with_the_Fermi_level_at_the_window's_ends": [1.86, 1.86]}, "HSE06": {"crystal's_gap": 2.23, "in_the_perfect_crystal": "none found", "window": [0.53, 2.23], "at_the_core": "none found", "binding_eV_with_the_Fermi_level_at_the_window's_ends": [1.82, 1.82]}}, "structures_in_r²SCAN": {"about": "Of the main states. Atoms are given in Å from the guest, with z along the line, and at the core y normal to {111}. The crystal's nearest neighbours are 1.89 Å apart. An interstitial's clean site is the six nearest atoms of the clean cell. A Löwdin charge depends on its basis, and suits only a comparison of the two places.", "clean_core": {"period_ang": 6.16, "in_6.16_ang_of_line": {"rings_of_3_4_5_or_7_atoms": {"5": 3}, "atoms_without_their_four_usual_neighbours": {"C bonded to 1 C and 3 Si": 2}}, "shortest_and_longest_bonds_ang": {"Si–C": [1.81, 1.98], "C–C": [1.74, 1.74]}, "least_and_greatest_bond_angle_deg": [89, 128]}, "at_the_core": {"ang_from_the_core's_middle": 0.2, "side": "level with its middle", "clean_site's_Voronoi_volume_percent_over_the_crystal's": 3.7, "electron's_potential_energy_at_the_clean_site_over_the_far_atoms'_eV": -0.38, "nearest_atoms": "4 Si + 6 C at 2.13–2.64 Å", "host_atoms_that_moved_over_0.3_bonds": 0, "Lowdin_charge_e": 0.09, "moment_added_to_the_cell_muB": 0.0, "atoms": ["He 0.00 0.00 0.00", "Si 1.61 0.14 1.39", "Si -1.60 0.15 -1.41", "C -0.01 -0.61 2.24", "C -0.01 -0.62 -2.26", "C -2.43 -0.47 0.22", "C 2.44 -0.46 -0.25", "Si -1.64 0.17 1.90", "Si 1.64 0.14 -1.91", "C 1.40 2.00 0.95", "C -1.38 2.03 -0.98", "Si 0.45 2.62 -0.70", "Si -0.02 -2.41 1.63", "Si -0.01 -2.42 -1.65", "C 0.81 -2.93 -0.03", "C -1.41 2.05 2.12", "C 1.42 2.02 -2.16"]}, "in_the_perfect_crystal": {"nearest_atoms": "4 Si + 6 C at 1.94–2.20 Å", "host_atoms_that_moved_over_0.3_bonds": 0, "Lowdin_charge_e": 0.14, "moment_added_to_the_cell_muB": 0.0, "relaxation_volume_from_the_cell's_pressure_ang3": 3.9, "atoms": ["He 0.00 0.00 0.00", "Si 0.92 -0.65 1.59", "Si -1.83 -0.65 0.00", "Si 0.92 -0.65 -1.59", "Si 0.00 1.94 0.00", "C 0.90 1.27 1.55", "C -0.90 -1.27 1.55", "C -0.90 -1.27 -1.55", "C -1.79 1.27 0.00", "C 0.90 1.27 -1.55", "C 1.79 -1.27 0.00"]}}, "run_times": ["r²SCAN relaxation of the host alone in the dipole's cell, with a search for lower electronic states, in our DFT code (576 atoms): 290 s on 16 vCPUs (AMD EPYC).", "a search of a defect's sites and shapes, with the learned potential PET-MAD, 2 runs (576 atoms): 343 to 419 s each on 16 vCPUs (Intel Xeon).", "r²SCAN relaxation of the defect in the dipole's cell, with a search for lower electronic states, in our DFT code, 10 runs (577 atoms): 19 to 35 s each on one H100.", "relaxations with a learned potential, and not DFT, 7 runs (577 atoms): 6 to 26 s each on one shared H100.", "r²SCAN relaxation of the host after the guest has left, in the dipole's cell, with a search for lower electronic states, in our DFT code, 2 runs (576 atoms): 20 to 21 s each on one H100.", "HSE06 single point of the defect in the dipole's cell, with a search for lower electronic states, in our DFT code (577 atoms): 29 s on one H100.", "HSE06 single point of the host alone in the dipole's cell, with a search for lower electronic states, in our DFT code (576 atoms): 27 s on one H200.", "r²SCAN relaxation of carriers that the clean core traps, in the dipole's cell, with a search for lower electronic states, in our DFT code, 2 runs (576 atoms): 24 to 25 s each on one H100.", "HSE06 single point of carriers that the clean core traps, in the dipole's cell, with a search for lower electronic states, in our DFT code (576 atoms): 36 s on one H100.", "dielectric-dependent r²SCAN hybrid single point of the defect in the dipole's cell, with a search for lower electronic states, in our DFT code (577 atoms): 39 s on one H100.", "dielectric-dependent r²SCAN hybrid single point of the host alone in the dipole's cell, with a search for lower electronic states, in our DFT code (576 atoms): 38 s on one H200.", "r²SCAN relaxation of the host alone in the perfect supercell, with a search for lower electronic states, in our DFT code (576 atoms): 245 s on 16 vCPUs (AMD EPYC).", "r²SCAN relaxation of the defect in the perfect supercell, with a search for lower electronic states, in our DFT code, 4 runs (577 atoms): 17 to 24 s each on one H100.", "HSE06 single point of the defect in the perfect supercell, with a search for lower electronic states, in our DFT code (577 atoms): 29 s on one H100.", "HSE06 single point of the host alone in the perfect supercell, with a search for lower electronic states, in our DFT code (576 atoms): 29 s on one H200.", "dielectric-dependent r²SCAN hybrid single point of the defect in the perfect supercell, with a search for lower electronic states, in our DFT code (577 atoms): 39 s on one H100.", "dielectric-dependent r²SCAN hybrid single point of the host alone in the perfect supercell, with a search for lower electronic states, in our DFT code (576 atoms): 36 s on one H200."]}